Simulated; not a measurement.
{"formula": "Ba21Si2O5", "space_group": "Fd-3m", "property": "a calculation that gave no result", "of": {"calculation": "the analysis of the shells"}, "method": {"name": "the analysis of the shells, for the crystal as relaxed in r²SCAN", "program": "dft"}, "caution": "The crystal's structure or ground state is in some doubt; see the notes after the results.", "structure": {"origin_choice": 2, "cell": {"a": 21.184}, "sites": [["Ba", "8a", 0.125, 0.125, 0.125], ["Ba", "16c", 0, 0, 0], ["Ba", "48f", 0.4996, 0.125, 0.125], ["Ba", "96g", 0.0498, 0.0498, 0.3306], ["Si", "16d", 0.5, 0.5, 0.5], ["O", "8b", 0.375, 0.375, 0.375], ["O", "32e", 0.2836, 0.2836, 0.2836]], "relaxed_in": "r²SCAN", "starting_structure": "a calculated one from the Open Quantum Materials Database"}, "ground_state": {"method": "r²SCAN", "program": "dft", "energy_above_hull_meV_per_atom": 40, "magnetic_order": "antiferromagnetic"}, "notes_on_the_results": {"notes": ["The DFT code has no result, since this run didn't finish.", "The remaining notes are on the crystal's structure and ground state.", "Only some starts reach its moments, and DFT often gives such a metal moments that the real one lacks, so this one's may not be real.", "In its magnetic order, a distortion shifts atoms by up to 0.05 Å, which is averaged out in the structure that is given."]}, "run_times": {"this_calculation": ["r²SCAN single point with density of states, with its SCF unconverged, 2 runs (112 atoms, 3×3×3 k-mesh, 100-point k-mesh for the density of states, spin-polarised): 88 min to 4.3 h each on 32 vCPUs (Intel Xeon).", "r²SCAN single point with density of states, out of memory (112 atoms, 3×3×3 k-mesh, 100-point k-mesh for the density of states, spin-polarised): 5 s on 32 vCPUs (Intel Xeon).", "Together these used 186 vCPU-hours."]}}